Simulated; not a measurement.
{"formula": "CoCr2O4", "space_group": "Fd-3m", "property": "the electronic and static permittivities, Born charges and optical vibrations at Γ", "method": {"name": "the dielectric response, starting from the crystal as relaxed in PBE+U (U = 3.32 eV on Co and 2.8 eV on Cr)", "program": "our DFT code", "run_in": "PBE+U", "as_run": ["Our DFT code calculated the response to a field and the vibrations at Γ by perturbation theory in PBE+U, for the relaxed crystal, in its magnetic order."], "by_quantity": ["birefringence: PBE+U, of the electrons alone, at long wavelengths; in size", "refractive index: PBE+U, of the electrons alone, at long wavelengths"], "in_general": "Perturbation theory gives the electronic permittivity and, except in most magnets, the Born charges. Where it can't take the ground state's functional, another stands in. Harmonic vibrations give the ions' part. Against measurements, r²SCAN's electronic permittivity was typically 5% off (HSE06's 2%), at worst 31% high or 66% low, and the top frequency 3%. Across 120 crystals, r²SCAN's static permittivity was typically 4% off below 20, and 21% above. Our DFT code gives the electrons' response and force constants. A repeat uses VASP. Our own scripts take slopes where runs give only forces or Berry phases, impose symmetry and sum rules, find the modes, and apply Gonze and Lee's formulas."}, "notes": ["Our DFT code calculated the response to a field and the vibrations at Γ by perturbation theory in PBE+U, for the relaxed crystal, in its magnetic order."], "structure": {"origin_choice": 2, "cell": {"a": 8.438}, "sites": [["Co", "8a", 0.125, 0.125, 0.125], ["Cr", "16d", 0.5, 0.5, 0.5], ["O", "32e", 0.2621, 0.2621, 0.2621]], "relaxed_in": "PBE+U (U = 3.32 eV on Co and 2.8 eV on Cr)", "starting_structure": "a measured one from the Crystallography Open Database"}, "values": {"electronic_permittivity": 5.73, "static_permittivity": 11.0, "refractive_index": 2.394, "birefringence": 0, "lowest_optical_vibration_at_Γ_in_cm⁻¹": 188, "highest_vibration_at_Γ_without_the_longitudinal_shift_in_cm⁻¹": 645, "highest_vibration_at_Γ_with_the_longitudinal_shift_in_cm⁻¹": 656}, "notes_on_the_results": {"notes": ["Electronic permittivity ε∞, with the ions held: 5.73. Well below the gap and above the vibrations, the mean gives a refractive index of 2.394.", "Born charges in e, as means over directions: Co +2.39, Cr +3.08 (principal values +2.56, +2.56 and +4.12), O −2.14.", "Static permittivity, with the ions free and the cell held: 11.0. Of the 5.30 that the ions add to the mean, 3.53 comes from the vibration at 459 cm⁻¹ (kinetic energy 68% O and 32% Cr), 0.80 from that at 559 cm⁻¹ (79% O and 21% Cr) and 0.64 from that at 202 cm⁻¹ (61% Co, 27% Cr and 12% O). The polar vibrations' mean frequency, weighted by what each adds and taken over inverse squares, is 377 cm⁻¹.", "Optical vibrations at Γ, without the longitudinal shift, in cm⁻¹: 188 (×3), 197 (×3), 202* (×3), 311 (×2), 375* (×3), 407 (×3), 432 (×3), 432 (×2), 459* (×3), 465 (×2), 478 (×3), 479, 559* (×3), 563 (×3), 613, 645. Those marked * are infrared-active. The lowest one's kinetic energy is 94% Co, and the highest one's 100% O. With the field that a long polar wave brings, the highest frequency in any direction is 656 cm⁻¹, and that vibration's kinetic energy is 72% O and 25% Cr."]}, "run_times": {"this_calculation": ["Our DFT code, PBE+U DFPT Γ-point phonons, permittivity and Born charges with their ground state (14 atoms, 5×5×5 k-mesh, spin-polarised): 3.8 min on 16 vCPUs (AMD EPYC)."]}}